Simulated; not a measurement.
{"formula": "Ba6Y2Ti4O17", "space_group": "P6_3/mmc", "property": "elastic stiffness", "method": {"name": "r²SCAN, from the stresses under strains of about 1% with the atoms relaxed, at 0 K", "program": "dft", "known_error": "In our tests of r²SCAN on semiconductors and insulators without moments, the bulk modulus was typically 6% from the measured one (167 crystals), and the shear modulus 4%, mostly too high (57)."}, "notes": ["The constants are the independent ones, in Voigt's notation, with x along a and y in the plane of a and b.", "The first three moduli are a polycrystal's, as Hill's means of Reuss's and Voigt's bounds, and they give the sound speeds and the Debye temperature. The hydrostatic bulk modulus is a single crystal's, in the limit of zero pressure. The minimum conductivity is Cahill's estimate of what vibrations alone would carry in the same solid fully disordered, at high temperature, and isn't the crystal's.", "An elastically stable crystal can still have unstable vibrations.", "The remaining notes are on the crystal's structure and ground state.", "In a wide-gap oxide of Ti, V, Nb, Ta, Mo or W, the gap in r²SCAN is typically 0 to 15% below the measured edge of absorption, by our tests."], "values": {"bulk_modulus_GPa": 112, "shear_modulus_GPa": 56.2, "young_modulus_GPa": 144, "poisson_ratio": 0.29, "elastically_stable": true, "elastic_constants_GPa": {"C11": 184, "C12": 67.2, "C13": 68.4, "C33": 242, "C44": 46.2}, "density_g_per_cm3": 5.37, "hydrostatic_bulk_modulus_GPa": 111, "bulk_modulus_bounds_GPa": [111, 113], "shear_modulus_bounds_GPa": [55.1, 57.2], "universal_anisotropy_index": 0.21, "bulk_over_shear_modulus": 2.0, "young_moduli_along_x_y_z_GPa": [151, 151, 204], "linear_compressibilities_along_x_y_z_per_TPa": [3.37, 3.37, 2.23], "longitudinal_sound_speed_km_per_s": 5.9, "transverse_sound_speed_km_per_s": 3.23, "mean_sound_speed_km_per_s": 3.61, "debye_temperature_K": 429, "minimum_lattice_thermal_conductivity_W_per_m_K": 1.1}, "structure": {"cell": {"a": 5.934, "c": 29.719}, "sites": [["Ba", "2a", 0, 0, 0], ["Ba", "2b", 0, 0, 0.25], ["Ba", "4f", "1/3", "2/3", 0.0897], ["Ba", "4f", "1/3", "2/3", 0.6843], ["Y", "4e", 0, 0, 0.1268], ["Ti", "4f", "1/3", "2/3", 0.2039], ["Ti", "4f", "1/3", "2/3", 0.5543], ["O", "4f", "1/3", "2/3", 0.005], ["O", "6h", 0.4819, 0.9638, 0.25], ["O", "12k", 0.1681, 0.3362, 0.5772], ["O", "12k", 0.1757, 0.3514, 0.1698]], "relaxed_in": "r²SCAN", "starting_structure": "a measured one from the Crystallography Open Database"}, "ground_state": {"method": "r²SCAN", "program": "dft", "energy_above_hull_meV_per_atom": 0, "magnetic_order": "none"}, "run_times": {"this_property": ["r²SCAN relaxation in a fixed cell for the elastic constants, 2 runs (58 atoms, 25 k-points): 2.3 min (6 steps) and 2.6 min (7 steps) on 4 vCPUs (Intel Xeon).", "r²SCAN relaxation in a fixed cell for the elastic constants, 2 runs (58 atoms, 25 k-points): 4 s (2 steps) and 5 s (7 steps) on one H100 GPU.", "r²SCAN relaxation in a fixed cell for the elastic constants (58 atoms, 25 k-points, 7 steps): 1.9 min on 16 vCPUs (Intel Xeon).", "Together these used 49 vCPU-minutes and 9 s of an H100."]}}